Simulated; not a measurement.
{"formula": "TiNiGe", "space_group": "F-43m", "property": "piezoelectric response", "method": {"name": "r²SCAN, from the Berry phases and stresses of strained cells, the Born charges and the vibrations at Γ, at 0 K", "program": "dft", "known_error": "In our tests of r²SCAN on three crystals like wurtzite, d₃₃ was 2 to 20% from the measured one, and a soft crystal's coefficients, or those whose electrons' and atoms' parts largely cancel, can be much further off."}, "notes": ["The coefficients are the independent ones of one domain, in Voigt's notation, with x along a and y in the plane of a and b. e is for a held strain, and d for a free crystal. Both change sign in the inverted crystal.", "The remaining notes are on the crystal's structure and ground state.", "In an intermetallic compound, boride, carbide or silicide of a transition metal, the gap in r²SCAN can be too wide as well as too narrow."], "structure": {"cell": {"a": 5.619}, "sites": [["Ti", "4a", 0, 0, 0], ["Ni", "4c", 0.25, 0.25, 0.25], ["Ge", "4b", 0.5, 0.5, 0.5]], "relaxed_in": "r²SCAN", "starting_structure": "a calculated one from the Alexandria database"}, "values": {"largest_longitudinal_e_C_per_m2": 0.14, "largest_longitudinal_d_pC_per_N": 0.7, "largest_shear_d_pC_per_N": 1.1, "size_of_hydrostatic_d_pC_per_N": 0.0, "largest_longitudinal_g_mV_m_per_N": 2.8, "largest_thickness_coupling_k2_percent": 0.0, "largest_shear_thickness_coupling_k2_percent": 0.1, "largest_clamped_film_e31f_C_per_m2": 0.12, "largest_harvesting_figure_GPa": 0.06, "e_C_per_m2": {"e14": -0.12}, "d_pC_per_N": {"d14": -1.1}, "elastic_constants_GPa": {"C11": 269, "C12": 106, "C44": 104}}, "ground_state": {"method": "r²SCAN", "program": "dft", "energy_above_hull_meV_per_atom": 0, "magnetic_order": "none"}, "notes_on_the_results": {"notes": ["The longitudinal e is largest in size along [111], at −0.14 C/m². Of that, −0.24 comes from the electrons with the atoms held, and +0.10 from the atoms' shifts, to which the vibration at 286 cm⁻¹ (55% Ti and 45% Ni, by kinetic energy) gives +0.35.", "A plate's most nearly longitudinal thickness vibration has a coupling k² of under 0.1%, however the plate is cut. A shear thickness vibration's k² is up to 0.1%, with the normal along [110]. Its motion is along (x, y, z) = (0.00, 0.00, 1.00), with an e of 0.12 C/m² in size and a stiffness at zero field of 104 GPa. The static permittivity along that normal is 26.3.", "In a film that its substrate holds in the plane, the transverse coefficient e₃₁,f, which is the charge on its faces for a stretch in the plane, is up to 0.12 C/m² in size, with the film's normal along (x, y, z) = (0.43, 0.43, 0.79). With that normal, e₃₁,f is +0.12 C/m² for a stretch along (x, y, z) = (0.71, −0.71, 0.00), against +0.04 for one across that. Of the +0.12, +0.21 comes from the electrons with the atoms held, and −0.09 from the atoms' shifts, to which the vibration at 286 cm⁻¹ (55% Ti and 45% Ni, by kinetic energy) gives −0.31. The harvesting figure e₃₁,f²/ε is up to 0.06 GPa, with the normal along (x, y, z) = (0.43, 0.43, 0.79), where the film's relative permittivity is 26.3.", "In size, the largest longitudinal d is 0.7 pC/N, along [111]. The largest voltage coefficient g of a plate with electrodes on its faces, which is d over the free crystal's permittivity, both along its normal, is 2.8 mV m/N, along [111]. The largest shear coefficient of any cut is 1.1 pC/N in size, with the field along [001], and the shear in the plane normal to the field. The crystal isn't polar, so an equal pressure on all sides gives no polarisation."]}, "run_times": {"this_property": ["r²SCAN DFPT Γ-point phonons, permittivity and Born charges with their ground state (3 atoms, 7×7×7 k-mesh, further k-points of its own for the field's response): 19 s on 4 vCPUs (Intel Xeon).", "r²SCAN single point with Berry-phase polarisation, 3 runs (3 atoms, 9×9×9 k-mesh): 6 to 14 s each on 4 vCPUs (Intel Xeon), summing to 30 s.", "Together these used 3.3 vCPU-minutes."]}}